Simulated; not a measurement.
{"formula": "KMn(SeO4)2", "space_group": "P-1", "property": "refractive index and optical absorption", "method": {"name": "r²SCAN by independent particles, moved to HSE06's gap, without excitons, local fields, phonons or spin–orbit coupling", "program": "dft", "known_error": "We have no test on magnets, and in our tests on 54 other crystals with direct gaps over 1.2 eV, it missed the refractive index measured below the gap by 3% on average."}, "notes": ["The onsets share the error of HSE06's gap. In our tests on 44 magnetic insulators of 3d metals, HSE06 missed the measured gap, mostly an edge of absorption, by 0.7 eV on average, and was usually too wide.", "The remaining notes are on the crystal's structure and ground state.", "r²SCAN can choose the wrong magnetic order, or give one to a crystal that really has none."], "caution": "Some of these results are doubtful; see the notes after them.", "structure": {"cell": {"a": 4.838, "b": 5.012, "c": 7.95, "alpha": 83.02, "beta": 85.35, "gamma": 68.09}, "sites": [["K", "1a", 0, 0, 0], ["Mn", "1b", 0, 0, 0.5], ["Se", "2i", 0.3846, 0.3709, 0.2958], ["O", "2i", 0.2372, 0.2331, 0.4646], ["O", "2i", 0.2435, 0.7758, 0.6859], ["O", "2i", 0.2788, 0.7183, 0.311], ["O", "2i", 0.3149, 0.3054, 0.1135]], "relaxed_in": "r²SCAN", "starting_structure": "a calculated one from the Materials Project"}, "values": {"refractive_index_at_long_wavelengths": 1.76, "electronic_permittivity": 3.1, "refractive_index_at_589_nm": 1.81, "refractive_index_at_589_nm_by_polarisation": {"at 23° from c": 1.76, "at 32° from a": 1.79, "at 59° from b": 1.86}, "birefringence_at_long_wavelengths": 0.075, "birefringence_at_589_nm": 0.104, "abbe_number": 19, "onset_of_direct_absorption_at_1_per_μm_eV": 3.16, "onset_above_band_gap_eV": 0.02, "onset_of_direct_absorption_at_10_per_μm_eV": 3.19, "direct_absorption_at_589_nm_per_μm": 0, "efficiency_of_an_ideal_solar_cell_0.5_μm_thick_by_direct_absorption_percent": 2.1}, "ground_state": {"method": "r²SCAN", "program": "dft", "energy_above_hull_meV_per_atom": 33, "magnetic_order": "antiferromagnetic"}, "notes_on_the_results": {"notes": ["Every transition is moved up by 1.89 eV, which makes the least direct gap 3.16 eV, as in HSE06. That is also its band gap, to within 0.02 eV.", "The transition across r²SCAN's least direct gap is forbidden or nearly so: its Kane energy 2|p|²/m is under 0.01 eV. No transition at that point up to 3.0 eV higher has a mean Kane energy of 1 eV. But absorption is strong just above that gap, so the transition across the least direct gap doesn't describe the edge.", "Some polarisation reaches 1 per μm at 3.16 eV, but from 3.58 to 4.29 eV none does, and only at 4.68 eV do they all. The first polarisation lies at 53° from b and the last at 51° from b, 23° apart. In between, the strongest absorption falls back to 0.00 per μm, at 3.72 eV.", "Up to 10 eV, the mean ε₂, smoothed, has peaks of 1.1 at 3.3 eV, 1.1 at 5.1 eV, 2.3 at 6.5 eV and 2.5 at 8.4 eV.", "Sunlight (AM1.5G) offers 1.2 mA/cm² above the band gap of 3.14 eV, of which a film 500 nm thick on a mirror, with no reflection at its front, absorbs 0.8. With only the radiative loss of a perfect absorber with that gap, a film's efficiency would be 2.1%. That is as uncertain as the absorption near the edge.", "The shift exceeds the gap that it corrects, so the strength of the absorption near the edge is uncertain. Where that absorption is strong, the index is uncertain too, even at long wavelengths. In a magnet one shift for all transitions is crude, and those within an ion's own shell, which colour many such crystals, are missing.", "A weaker band lies below the main absorption, and the onset at 1 per μm may be either's.", "The remaining notes are on the crystal's structure and ground state.", "Without a U, the gap in r²SCAN of a compound with moments on an open d shell can be several times too narrow."]}, "run_times": {"this_property": ["HSE06 single point with band energies (24 atoms, 24 k-points, bands at 6 k-points, spin-polarised): 83 s on 16 vCPUs (AMD EPYC).", "r²SCAN single point with independent-particle optics, 2 runs (24 atoms, 112 k-points, spin-polarised): 82 s (1 k-point for the optics, 42 empty bands) and 23 min (85 empty bands) on 16 vCPUs (AMD EPYC).", "Together these used 6.8 vCPU-hours."]}}